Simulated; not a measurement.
{"formula": "Ba6IrCu2", "space_group": "Pnnm", "property": "plasma frequency and Fermi velocity", "method": {"name": "r²SCAN", "program": "The DFT code and BoltzTraP2 26.3.1", "known_error": "In our tests on 28 metals, its plasma frequencies missed the measured ones by 13% in the median and were mostly too high, most of all in the magnets Fe and FeSn, at 1.7 and 2.6 times the measured."}, "notes": ["BoltzTraP2 interpolated the bands from 840 irreducible k-points. The sums over the Fermi surface are at 300 K, without spin–orbit coupling. The plasma frequency is Drude's, unscreened. All electrons are taken to have one mean free path λ, which isn't calculated. Correlations that make electrons heavier are left out."], "values": {"plasma_frequency_eV": 1.83, "rms_fermi_velocity_1e5_m_per_s": 3.29, "resistivity_times_mean_free_path_1e-16_ohm_m2": 52.1, "lowest_plasma_frequency_eV": 1.74, "highest_plasma_frequency_eV": 1.92, "resistivity_times_mean_free_path_along_best_axis_1e-16_ohm_m2": 49.3, "resistivity_times_mean_free_path_along_worst_axis_1e-16_ohm_m2": 58.4}, "structure": {"cell": {"a": 7.61, "b": 8.008, "c": 13.528}, "sites": [["Ba", "4g", 0.2199, 0.3168, 0], ["Ba", "8h", 0.2301, 0.841, 0.1591], ["Ir", "2a", 0, 0, 0], ["Cu", "4f", 0, 0.5, 0.1782]], "relaxed_in": "r²SCAN", "starting_structure": "a calculated one from the Alexandria database"}, "ground_state": {"method": "r²SCAN", "program": "dft", "energy_above_hull_meV_per_atom": 68, "magnetic_order": "none"}, "notes_on_the_results": {"notes": ["The plasma frequency is 1.92 eV along c, 1.81 along b and 1.74 along a, with a root mean square of 1.83. On their own k-mesh, these sums have 0.54 states per eV and atom at the Fermi level.", "The resistivity times λ is 49.3 × 10⁻¹⁶ Ω m² along c, 49.6 along a and 58.4 along b, with a harmonic mean of 52.1."]}, "run_times": {"this_property": ["r²SCAN single point with band energies, 9 runs (18 atoms, 75 k-points): from 26 s (bands at 24 k-points) to 3.6 min (bands at 840 k-points) on 16 vCPUs (Intel Xeon), summing to 17 min.", "BoltzTraP2, band interpolation and Boltzmann transport, 5 runs (18 atoms, 10 bands): from 2 s (24 irreducible k-points) to 4 s (840 irreducible k-points) on 4 vCPUs (AMD EPYC), summing to 12 s.", "Together these used 4.7 vCPU-hours."]}}